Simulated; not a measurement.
{"formula": "SrSe", "space_group": "Fm-3m", "property": "the electronic and static permittivities, Born charges and optical vibrations at Γ", "method": {"name": "the dielectric response, starting from the crystal as relaxed in PBE+D3", "program": "our DFT code", "run_in": "PBE+D3", "as_run": ["Our DFT code calculated the response to a field and the vibrations at Γ by perturbation theory in PBE+D3, for the relaxed crystal. The k-mesh may be coarse for the vibrations. It wasn't refined further, since a small error in their forces would change the static permittivity by under 4%."], "by_quantity": ["birefringence: PBE+D3, of the electrons alone, at long wavelengths; in size", "refractive index: PBE+D3, of the electrons alone, at long wavelengths"], "in_general": "Perturbation theory gives the electronic permittivity and, except in most magnets, the Born charges. Where it can't take the ground state's functional, another stands in. Harmonic vibrations give the ions' part. Against measurements, r²SCAN's electronic permittivity was typically 5% off (HSE06's 2%), at worst 31% high or 66% low, and the top frequency 3%. Across 120 crystals, r²SCAN's static permittivity was typically 4% off below 20, and 21% above. Our DFT code gives the electrons' response and force constants. A repeat uses VASP. Our own scripts take slopes where runs give only forces or Berry phases, impose symmetry and sum rules, find the modes, and apply Gonze and Lee's formulas."}, "caution": "Some of these results are doubtful; see the notes after them.", "structure": {"cell": {"a": 6.213}, "sites": [["Sr", "4a", 0, 0, 0], ["Se", "4b", 0.5, 0.5, 0.5]], "relaxed_in": "PBE+D3", "starting_structure": "a measured one from the Crystallography Open Database"}, "values": {"electronic_permittivity": 5.25, "static_permittivity": 11.2, "refractive_index": 2.292, "birefringence": 0, "lowest_optical_vibration_at_Γ_in_cm⁻¹": 138, "highest_vibration_at_Γ_without_the_longitudinal_shift_in_cm⁻¹": 138, "highest_vibration_at_Γ_with_the_longitudinal_shift_in_cm⁻¹": 201}, "notes_on_the_results": {"notes": ["Our DFT code calculated the response to a field and the vibrations at Γ by perturbation theory in PBE+D3, for the relaxed crystal. The k-mesh may be coarse for the vibrations. It wasn't refined further, since a small error in their forces would change the static permittivity by under 4%.", "Electronic permittivity ε∞, with the ions held: 5.25. Well below the gap and above the vibrations, the mean gives a refractive index of 2.292.", "Born charges in e, as means over directions: Sr +2.39, Se −2.39.", "Static permittivity, with the ions free and the cell held: 11.2. The ions' part comes from the vibration at 138 cm⁻¹, whose kinetic energy is 53% Se and 47% Sr.", "Optical vibrations at Γ, without the longitudinal shift, in cm⁻¹: 138* (×3). Those marked * are infrared-active. With the field that a long polar wave brings, the highest frequency in any direction is 201 cm⁻¹."]}, "run_times": {"this_calculation": ["Our DFT code, PBE+D3 DFPT Γ-point phonons, permittivity and Born charges with their ground state (2 atoms, 6×6×6 k-mesh, 6×6×6 k-mesh for the field's response in a reduced basis): 10 s on 4 vCPUs (Intel Xeon)."]}}